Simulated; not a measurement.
{"formula": "NiPt2Ge3", "space_group": "C2/m", "property": "Bader charges", "method": {"name": "r²SCAN, with Bader's analysis of the density", "program": "our DFT code", "known_error": "In our tests on over 100 crystals, our DFT code's and VASP's mean charges of an element differed by 0.01 e in the median, and by about 0.3 e at most, in perchlorates, where our DFT code's match a calculation with all the electrons."}, "notes": ["Sites are numbered by element in the order of the structure's list, and are given only where an element's atoms differ by 0.05 e or more.", "A Bader charge is not an oxidation state: in a salt it's usually smaller, and in an alloy it also counts how the atoms share the space.", "Our own script averages the atoms' charges, and gives any maximum of the density on a bond between two like atoms of a non-metal or metalloid to those atoms.", "Electrons between the atoms, as in an electride, count as an atom's unless the density has a maximum there.", "The values leave out spin–orbit coupling."], "structure": {"cell": {"a": 12.216, "b": 3.802, "c": 8.339, "beta": 96.92}, "sites": [["Ni", "2a", 0, 0, 0], ["Ni", "2d", 0, 0.5, 0.5], ["Pt", "4i", 0.1605, 0, 0.8341], ["Pt", "4i", 0.333, 0, 0.656], ["Ge", "4i", 0.1243, 0, 0.5296], ["Ge", "4i", 0.1913, 0, 0.1414], ["Ge", "4i", 0.4791, 0, 0.1823]], "relaxed_in": "r²SCAN", "starting_structure": "a calculated one from the Alexandria database"}, "values": {"mean_charges_e": {"Ni": -0.06, "Pt": -0.73, "Ge": 0.51}, "charges_of_unlike_sites_e": {"Ge1": 0.49, "Ge2": 0.56, "Ge3": 0.48}, "mean_basin_volumes_Å3": {"Ni": 12.2, "Pt": 19.9, "Ge": 14.7}}, "ground_state": {"method": "r²SCAN", "program": "our DFT code", "energy_above_hull_meV_per_atom": 29, "magnetic_order": "none"}, "run_times": {"this_property": ["Our DFT code, r²SCAN single point with Bader charges (12 atoms, 480 k-points): 22 s on 16 vCPUs (AMD EPYC)."]}}